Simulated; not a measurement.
{"formula": "C6H12MnO14P2", "space_group": "P-1", "property": "magnetocrystalline anisotropy and orbital moments", "method": {"name": "r²SCAN with spin–orbit coupling, in the projected form, by second variation", "program": "dft", "known_error": "On insulators with first-row d³ or high-spin d⁵ ions in our tests, it missed the measured anisotropy by up to 0.35 meV per magnetic atom. On eight of those in the DFT code, second variation missed by up to 0.13 meV, which was half of that crystal's measured value, and gave the wrong sign for one with a tiny anisotropy. r²SCAN has no unique form for spins that can tilt. On 60 random magnets with small cells, in the DFT code but with older PAW data and coarser k-meshes, the spin–orbit part in its multicollinear form, which we trust less, differed from the projected form's by a median of 21%, and had the other sign for 6. In the projected form, second variation came within 10% of self-consistent runs for 56 of the 58 of those that had both."}, "notes": ["These values belong to the calculated collinear order, which may well not be the real one, and another order would have others.", "The anisotropy is for 0 K, and includes the dipolar energy.", "The remaining notes are on the crystal's structure and ground state.", "In our tests on oxides of divalent Mn or Ni, the gap in r²SCAN with a U was mostly too narrow, by up to 1.8 eV.", "r²SCAN+U+rVV10 can choose the wrong magnetic order, or give one to a crystal that really has none."], "caution": "Some of these results are doubtful; see the notes after them.", "values": {"anisotropy_constant_MJ_per_m3": 0.0048, "anisotropy_energy_meV_per_magnetic_atom": 0.0096, "easy_axis": "[0.84 1 0.08]", "hard_axis": "[−0.53 −0.22 1]", "direction_is_clear_of_the_known_error": false, "spin_magnetisation_T": 0.18}, "structure": {"cell": {"a": 5.222, "b": 5.422, "c": 11.547, "alpha": 83.24, "beta": 87.37, "gamma": 85.91}, "sites": [["Mn", "1a", 0, 0, 0], ["H", "2i", -0.0074, 0.9456, 0.3948], ["H", "2i", 0.2537, 0.0189, 0.2847], ["H", "2i", 0.2404, 0.1786, 0.7821], ["H", "2i", 0.3988, 0.7876, 0.8269], ["H", "2i", 0.4451, 0.1478, 0.8794], ["H", "2i", 0.4898, 0.7134, 0.4881], ["C", "2i", 0.007, 0.6827, 0.6743], ["C", "2i", 0.0874, 0.0814, 0.3352], ["C", "2i", 0.2322, 0.5993, 0.6025], ["P", "2i", 0.2675, 0.4738, 0.138], ["O", "2i", 0.0848, 0.5122, 0.2536], ["O", "2i", 0.1644, 0.2846, 0.0732], ["O", "2i", 0.2853, 0.7373, 0.0817], ["O", "2i", 0.2979, 0.069, 0.8502], ["O", "2i", 0.2969, 0.3757, 0.6017], ["O", "2i", 0.3479, 0.7795, 0.5413], ["O", "2i", 0.4624, 0.6154, 0.8123]], "relaxed_in": "r²SCAN+U+rVV10 (U = 1.7 eV on Mn)", "starting_structure": "a measured one from the Crystallography Open Database"}, "ground_state": {"method": "r²SCAN+U+rVV10", "program": "dft", "energy_above_hull_meV_per_atom": 132, "magnetic_order": "ferromagnetic", "kind_of_order_is_decided_in_this_method": false}, "notes_on_the_results": {"notes": ["Spin–orbit coupling is added to the collinear state by second variation. In r²SCAN the spin moments within atomic spheres are Mn 4.21 μB. This calculation leaves out the U, so its moments and gap differ from the ground state's. Without spin–orbit coupling, and on a rough k-mesh, the gap is about 2.0 eV.", "The easiest direction comes out as [0.84 1 0.08]. Spins along [1 −0.85 0.09] cost 0.0096 meV per magnetic atom more, and along [−0.53 −0.22 1], the hardest, 0.0577. The barrier between the first two is K = 0.0048 MJ/m³. K is less than semilocal functionals usually miss by in an insulator, so which direction is easier isn't settled.", "In meV per magnetic atom, the energy along [1 −0.85 0.09] less that along [0.84 1 0.08] is made of +0.0064 from spin–orbit coupling in second variation and +0.0033 from the dipolar fields between the atoms (without a sample's shape). Half the change in each element's spin–orbit energy is Mn +0.0044, H +0.0000, C +0.0000, P +0.0018, O +0.0003. That splits what two elements cause together equally between them, and would add up to the first part if second order were exact.", "Orbital moments projected on orthogonalised (Löwdin) atomic orbitals are all under 0.002 μB.", "The anisotropy field 2|K|/M would be 0.067 T and the hardness 0.43, but no field, magnetic hardness or energy product is given as a value, since K's sign isn't settled.", "The dipolar part is summed over the spin density of the run without spin–orbit coupling. It leaves out each atom's field on itself, taking an atom to be all the points that lie nearest to it. With touching spheres as the atoms, it would be −0.0009 meV per magnetic atom, in place of +0.0033.", "In its projected form, r²SCAN sees the spin density only along the direction that is being tested, so a tilt of the spins away from that direction has no exchange field.", "The finest k-mesh has 288 points, with a smearing of 0.05 eV. The directions are compared by their free energies at that smearing. The PAW data and the cutoff, of 594 eV, are the defaults of the DFT code.", "The remaining notes are on the crystal's structure and ground state.", "Its volume ends 6% smaller than in the measured structure from which it began. The calculation leaves out thermal and zero-point expansion.", "The magnetic order is undecided, since the lowest states are too close to rank with confidence."]}, "run_times": {"this_property": ["r²SCAN single point (35 atoms, 36 k-points, spin-polarised): 80 s on 4 vCPUs (Intel Xeon).", "NumPy and SciPy, dipolar sum over the spin density: 78 s on 4 vCPUs (Intel Xeon).", "r²SCAN single point with force-theorem magnetic anisotropy, continued from the converged state, 2 runs (35 atoms, 36 k-points, spin-polarised): 3.5 min and 12 min (288-point k-mesh for the non-self-consistent bands) on 4 vCPUs (Intel Xeon).", "Together these used 72 vCPU-minutes."]}}